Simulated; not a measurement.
{"title": "HCl replacing H on (*N)₂(*NH)SiH, on β-Si₃N₄(0001) with 6.0 Si–H and 6.0 NH per nm²", "sort": "exchange of an end group", "process": "chemical etching, by neutral molecules or atoms in a vacuum, with no ions, light or solvent", "equation": "(*N)₂(*NH)SiH + HCl(g) → (*N)₂(*NH)SiCl + H₂(g)", "notation": "A star marks an atom that is bound to the rest of the solid, a dot a dangling bond, and (g) one molecule or atom in the gas.", "surface": "β-Si₃N₄(0001) with 6.0 Si–H and 6.0 NH per nm².", "molecules": ["HCl, hydrogen chloride"], "series": [{"series": "A molecule breaks one of a surface atom's bonds (the proton's relay: none; the surface: β-Si₃N₄(0001) with 6.0 Si–H and 6.0 NH per nm²; the site: 1; the bond: to H; the atom's end groups: H; the atom's bonds to the solid: 3)", "what_changes": "the etchant", "here": "HCl"}, {"series": "A molecule breaks one of a surface atom's bonds (the etchant: HCl; the proton's relay: none; the atom's end groups: H; the atom's bonds to the solid: 3; the kind of bond: an end group's)", "what_changes": "the surface and its site", "here": "β-Si₃N₄(0001) with 6.0 Si–H and 6.0 NH per nm²; site 1; (*N)₂(*NH)SiH; bond to H"}], "method": {"slab": "The slab was cut from the bulk crystal, with five atomic planes. Its lowest layers are held at the bulk's places, and their cut bonds are capped with H. Its top was annealed with the learned potential PET-MAD-S 1.6, and r²SCAN+rVV10 then chose among several forms. For this record DFT relaxed all but the 60 held atoms of the slab's 141 (Si₄₅N₆₀H₃₆), in a periodic cell of 13.16 by 13.16 Å at 120° (1.50 nm²) that is 25 Å high. The cell's sides and the held atoms' places were set beforehand, with our DFT code, another plane-wave PAW code.", "dft": "Plane-wave PAW DFT in VASP 6.6.1, with a cutoff of 500 eV, the Γ point alone, Gaussian smearing of 0.01 eV and a dipole correction. Each gas is one molecule in a box, at the same cutoff. The PAW datasets are VASP's Cl_h, H_GW, N_GW_new and Si, whose projectors are applied in real space on slabs. Structures were converged on r²SCAN+rVV10's own forces, to 0.03 eV/Å unless a doubt says otherwise, by our optimiser, in which a learned potential only chooses the next point. Each energy is then a single point from a fresh start, with its total moment held at a whole number. Where a closed shell on a slab had orbitals that polarise easily, or a narrow gap, a start with opposed moments was tried too, and a triplet if that won, if the gap was narrow or, in r²SCAN+rVV10, if one atom had filled and empty levels close together. A molecule with a small gap was tried at other total moments. Other methods began from r²SCAN+rVV10's moments, and on a slab kept an open shell's total. The lowest state is given, and that search can miss a lower one. The values in HSE06-D3(BJ), rev-vdW-DF2 and RPBE are such single points on r²SCAN+rVV10's structures, and not those methods' own minima or saddles. RPBE has no dispersion term, so can put a state that dispersion binds, as it does a large adsorbed molecule, far too high. Short launches in RPBE start each run, seed its spins, and print the charges of r²SCAN+rVV10's orbitals, which they then hold still. Their energies and forces, of which VASP can warn, aren't used. HSE06's exact exchange is on VASP's coarser grid (PRECFOCK = Fast), which by an estimate puts about 1% of such cases off by 0.02 to 0.05 eV, or over 10% of a small value.", "search": "Paths were searched with the potential PET-MAD (PET-MAD-S 1.6, learned from r²SCAN without spin), with D3(BJ) added. From 1 choice of reacting atoms it relaxed 105 poses with the bonds half made, tried to climb from 11 of them to saddles, and drove the bonds from 10 other starts, and found 18 paths, repeats included. 4 of the lowest paths were then tried in DFT. The record gives one that runs downhill from the gas if there is one, and otherwise the lowest, preferring those without side reactions. Each saddle has a negative curvature in DFT, and was followed down on both sides. A lower path, or another reaction altogether, may exist. Any barrier between the gas and the path's start wasn't searched for in DFT. Beside those counts, a second search from 29 new starts, with another learned potential, offered DFT two further paths. The path that is given came from it. The lowest product was also sought by a second search, from new starts. Adsorbed forms were then sought again, by 114 relaxations on PET-MAD, this time also keeping those in which a proton passes to a base. DFT relaxed none of the new forms. DFT also relaxed an adsorbed form that an earlier search had met on this surface, for this step or another. That gave the adsorbed complex.", "clusters": "A value “on a cluster” is the slab's in HSE06-D3(BJ), plus the named method's less HSE06-D3(BJ)'s on H10ClN3Si2, which is cut from each structure around the reacting atoms, with H on its 7 cut bonds. A gas is its own cluster. Those runs are PySCF's, all-electron and scalar-relativistic (X2C), with density fitting and no counterpoise correction. The functionals are in x2c-TZVPPall with added diffuse functions, and the VV10 and rVV10 terms are evaluated on densities that were converged without them. CCSD(T) is on restricted Hartree–Fock orbitals in x2c-TZVPPall, with a frozen core, and without the empty natural orbitals that MP2 and HSE06 hardly fill. MP2 adds those orbitals and the step to x2c-QZVPPall with diffuse functions, without extrapolating. Whatever the cluster leaves out, such as most of a molecule's binding by dispersion, stays the hybrid's. As a test of the cut, the change from r²SCAN+rVV10 to HSE06-D3(BJ) in the barrier differs by 0.01 eV between cluster and slab, or 1% of that value. In six steps of deposition, ωB97M-V's values on a cluster lay a mean 0.07 eV (6%) from its values on the whole slab in our DFT code, mostly binding more, and 0.19 eV (25%) for one adsorption.", "zero_point_terms": "They are harmonic, from the vibrations of 8 atoms at and around the reacting bonds, with all the others held. DFT's are from central differences of 0.03 Å, which soften the turning of an X–H, so that a free H₂'s or HF's reads up to about 200i cm⁻¹. "}, "known_errors": ["Where 17 saddles from the same search were set against experiments, mostly for small molecules on silicon and metals, r²SCAN+rVV10's energy from the gas was off by 0.38 eV on average (70% of their mean size), and too low in 16. Against seven measured activation energies of eliminations from silanes, halodisilanes and germanes in the gas, r²SCAN+rVV10 with zero-point terms was off by 0.18 eV on average (8%), and missed our mark on the changes between like reactions (0.28 eV off, or about 100% of their mean size). On those molecules ωB97M-V (7%) and CCSD(T) (5%) met our marks. The highest step of one atom's removal didn't predict the measured activation energies of eight whole etches of Si and SiO₂, and missed our mark. Three of those, all by halogens or their atoms, had a stage for which no path to a stable product was found, and the other five were off by 0.8 eV on average (about 80%). These checks, and any counts of repeated searches, are from calculations in our DFT code, another code. The quickest 26 of 28 steps that were searched afresh in both codes had the same sort of outcome, though in one a search found only a part of the path. Their r²SCAN+rVV10 barriers and other energies differed by a mean 0.018 eV (under 2%), and by at most 0.05 eV but for two reaction energies (0.13 and 0.28 eV), whose searches probably found different products. The other 2 weren't compared.", "In a random 44 steps with a whole barrier, a harder search from another seed moved that by a mean 0.04 eV (3%), and lowered no highest saddle by over 0.05 eV, but in two it found only a barrier 0.3 or 0.5 eV (5 or 48%) higher. Of eight with a partial or stray path, it lowered one by 1.05 eV (75% of those barriers' mean). Of 11 with no barrier, it gave a saddle in one. ", "Energies are electronic ones, extrapolated to no smearing, with no zero-point, thermal or entropy terms and no spin–orbit coupling. They hold for this slab and coverage, and the slab's size wasn't varied for this case.", "A lower adsorbed form may still lie nearby. "], "doubts": ["The crystal's own narrow channels run straight through the slab, to its held back."], "reacting_bonds": {"mechanism_searched": "The reacting Si atom gains Cl, and the H atom from which it parts gains H.", "site_and_mechanism": "directly", "bonds_to_form": ["Si85–Cl142", "H133–H143"], "bonds_to_break": ["Cl142–H143", "Si85–H133"]}, "outcome": "One saddle was found on the path.", "values": [{"quantity": "barrier", "definition": "The energy of the saddle less that of the adsorbed complex. The path itself starts 0.20 eV above the latter, and no barrier between those two was calculated.", "eV": {"r²SCAN+rVV10": 1.62, "CCSD(T) on a cluster": 1.76, "HSE06-D3(BJ)": 1.69, "rev-vdW-DF2": 1.59, "RPBE": 1.43, "ωB97M-V on a cluster": 1.73}, "agreement": "The slab's 3 methods with dispersion span 0.10 eV, or 6% of r²SCAN+rVV10's value.", "zero_point_term_to_add_eV": {"r²SCAN+rVV10": -0.1}}, {"quantity": "saddle's energy from the gas", "definition": "The energy of the saddle less that of the reactants apart. It's negative where the saddle lies below the gas's level.", "eV": {"r²SCAN+rVV10": 1.13, "CCSD(T) on a cluster": 1.41, "HSE06-D3(BJ)": 1.15, "rev-vdW-DF2": 1.1, "RPBE": 1.52, "ωB97M-V on a cluster": 1.3}, "agreement": "The slab's 3 methods with dispersion agree on the sign, and span 0.05 eV, or 4% of r²SCAN+rVV10's value. RPBE, without dispersion, has the same sign as r²SCAN+rVV10.", "zero_point_term_to_add_eV": {"r²SCAN+rVV10": 0.03}}, {"quantity": "reverse barrier", "definition": "The energy of the saddle less that of the path's end.", "eV": {"r²SCAN+rVV10": 2.16, "CCSD(T) on a cluster": 2.43, "HSE06-D3(BJ)": 2.18, "rev-vdW-DF2": 2.11, "RPBE": 2.11, "ωB97M-V on a cluster": 2.35}, "agreement": "The slab's 3 methods with dispersion span 0.07 eV, or 3% of r²SCAN+rVV10's value.", "zero_point_term_to_add_eV": {"r²SCAN+rVV10": 0.1}}, {"quantity": "largest rise", "definition": "Each method's own largest rise from one state to a later one, between the reactants and the products, among the states that it calculated. In r²SCAN+rVV10 it's from the adsorbed complex to the saddle.", "eV": {"r²SCAN+rVV10": 1.62, "CCSD(T) on a cluster": 1.76, "HSE06-D3(BJ)": 1.69, "rev-vdW-DF2": 1.59, "RPBE": 1.52, "ωB97M-V on a cluster": 1.73}, "agreement": "The slab's 3 methods with dispersion span 0.10 eV, or 6% of r²SCAN+rVV10's value.", "zero_point_term_to_add_eV": {"r²SCAN+rVV10": -0.1}}, {"quantity": "adsorption energy", "definition": "The energy of the adsorbed complex less that of the reactants apart. It's negative where the gas binds, and includes a proton's move to a base. Only places near the reacting sites were searched.", "eV": {"r²SCAN+rVV10": -0.49, "CCSD(T) on a cluster": -0.36, "HSE06-D3(BJ)": -0.54, "rev-vdW-DF2": -0.49, "RPBE": 0.08, "ωB97M-V on a cluster": -0.43}, "agreement": "The slab's 3 methods with dispersion agree on the sign, and span 0.05 eV, or 10% of r²SCAN+rVV10's value. RPBE, without dispersion, has the opposite sign to r²SCAN+rVV10.", "zero_point_term_to_add_eV": {"r²SCAN+rVV10": 0.14}}, {"quantity": "reaction energy", "definition": "The energy of the products apart less that of the reactants apart. It's negative where the step releases energy. The surface after was relaxed from this path's end, and may not be in its lowest form.", "eV": {"r²SCAN+rVV10": -0.98, "CCSD(T) on a cluster": -0.94, "HSE06-D3(BJ)": -0.95, "rev-vdW-DF2": -0.94, "RPBE": -0.62, "ωB97M-V on a cluster": -0.97}, "agreement": "The slab's 3 methods with dispersion agree on the sign, and span 0.04 eV, or 4% of r²SCAN+rVV10's value. RPBE, without dispersion, has the same sign as r²SCAN+rVV10.", "zero_point_term_to_add_eV": {"r²SCAN+rVV10": -0.11}}, {"quantity": "reaction energy before anything leaves", "definition": "The energy of the path's end less that of the reactants apart.", "eV": {"r²SCAN+rVV10": -1.04, "CCSD(T) on a cluster": -1.02, "HSE06-D3(BJ)": -1.03, "rev-vdW-DF2": -1.01, "RPBE": -0.6, "ωB97M-V on a cluster": -1.05}, "agreement": "The slab's 3 methods with dispersion agree on the sign, and span 0.03 eV, or 3% of r²SCAN+rVV10's value. RPBE, without dispersion, has the same sign as r²SCAN+rVV10.", "zero_point_term_to_add_eV": {"r²SCAN+rVV10": -0.07}}, {"quantity": "desorption energy of what leaves", "definition": "The energy of the products apart less that of the path's end. It includes the surface's relaxation afterwards, and no barrier to it was searched for.", "eV": {"r²SCAN+rVV10": 0.06, "CCSD(T) on a cluster": 0.08, "HSE06-D3(BJ)": 0.09, "rev-vdW-DF2": 0.07, "RPBE": -0.03, "ωB97M-V on a cluster": 0.08}, "agreement": "The slab's 3 methods with dispersion agree on the sign, and span 0.03 eV.", "zero_point_term_to_add_eV": {"r²SCAN+rVV10": -0.04}}], "rate_constants": {"about": "log₁₀ of rates in s⁻¹ over one saddle at one site, by harmonic transition-state theory. Each takes its method's energies, and r²SCAN+rVV10's quantum vibrations of the atoms that the zero-point terms cover, with those under 50 cm⁻¹ raised to that. The spread is that of the methods with dispersion. It isn't the whole error, since tunnelling, other paths, anharmonic motion and the other atoms' entropy are left out. None is given where a barrier is too low for the theory, or from a molecule that the method binds by under 3kT. They haven't been checked against measurements, and aren't rates of growth or etching.", "tables": [{"of": "From the gas over the saddle. It's for a free site and an ideal gas at 1 Torr, and holds while adsorbed molecules mostly desorb again. None is given where they would mostly fill the site.", "rates": [{"celsius": 25, "log10_per_second": {"r²SCAN+rVV10": -16.8, "CCSD(T) on a cluster": -21.5, "HSE06-D3(BJ)": -17.2, "rev-vdW-DF2": -16.3, "RPBE": -23.4, "ωB97M-V on a cluster": -19.7}, "spread_in_decades": 5.2}, {"celsius": 250, "log10_per_second": {"r²SCAN+rVV10": -8.4, "CCSD(T) on a cluster": -11.1, "HSE06-D3(BJ)": -8.6, "rev-vdW-DF2": -8.1, "RPBE": -12.1, "ωB97M-V on a cluster": -10.0}, "spread_in_decades": 3.0}, {"celsius": 600, "log10_per_second": {"r²SCAN+rVV10": -3.8, "CCSD(T) on a cluster": -5.4, "HSE06-D3(BJ)": -3.9, "rev-vdW-DF2": -3.6, "RPBE": -6.0, "ωB97M-V on a cluster": -4.8}, "spread_in_decades": 1.8}]}, {"of": "From the adsorbed complex over the saddle. The molecule can desorb instead, so this doesn't rank gases by how readily they react.", "rates": [{"celsius": 25, "log10_per_second": {"r²SCAN+rVV10": -12.8, "CCSD(T) on a cluster": -15.2, "HSE06-D3(BJ)": -14.0, "rev-vdW-DF2": -12.3, "RPBE": null, "ωB97M-V on a cluster": -14.6}, "spread_in_decades": 2.9}, {"celsius": 250, "log10_per_second": {"r²SCAN+rVV10": -1.5, "CCSD(T) on a cluster": -2.9, "HSE06-D3(BJ)": -2.2, "rev-vdW-DF2": -1.2, "RPBE": null, "ωB97M-V on a cluster": -2.6}, "spread_in_decades": 1.7}, {"celsius": 600, "log10_per_second": {"r²SCAN+rVV10": 4.6, "CCSD(T) on a cluster": null, "HSE06-D3(BJ)": 4.2, "rev-vdW-DF2": 4.7, "RPBE": null, "ωB97M-V on a cluster": 3.9}}]}]}, "notes": ["In the adsorbed complex a proton is already shared or has passed to a base, and no other bond has changed. That is the lowest state found before the highest saddle.", "A separate search over sites and conformers found no product of this equation alone that lies more than 0.05 eV below this path's."], "states": {"about": "All of these are r²SCAN+rVV10's, unless a key names another method. An atom's number is its place in the cell, and a bonded neighbour is any atom within about 1.3 times the sum of the covalent radii, which at a saddle can be a mere contact. Energies count from the surface before the step, with any arriving gas far away. An imaginary wavenumber is from DFT's curvature along a direction that the optimiser's model gave, so its size is roughly a lower limit. Stiff vibrations are the harmonic ones above 1300 cm⁻¹, of the atoms around the reacting bonds alone. A slab's gap and edges are those of the whole thin slab at its k-points, surface states and underside included, so they aren't the material's own. Where a molecule has no bound empty level, its LUMO is a state of its box. The dipole is the whole cell's, and is positive where its positive end is on top. Bader's charges are from VASP's smooth valence density, in basins that critic2 found, and in tests lay up to 0.23 e from those of our DFT code (about 6% of Si's, and 10% of H's). ", "in_order": [{"state": "the surface before the step", "is": "a minimum", "lengths_Å": {"Si85–H133": 1.48}, "stiff_vibrations_per_cm": [2218, 3538], "bonded_neighbours_Å": {"Si85": "H133 1.48, N99 1.71, N94 1.73, N79 1.73", "H133": "Si85 1.48"}, "bader_charges_e": {"Si85": 2.99, "H133": -0.68}, "gap_eV": {"r²SCAN+rVV10": 4.52, "HSE06-D3(BJ)": 4.92}, "band_edges_from_the_vacuum_eV": {"r²SCAN+rVV10": {"highest_filled": -5.15, "lowest_empty": -0.63}, "HSE06-D3(BJ)": {"highest_filled": -5.74, "lowest_empty": -0.82}}, "dipole_e_Å": -0.03}, {"state": "the arriving gas", "is": "a molecule of HCl", "lengths_Å": {"Cl142–H143": 1.28}, "stiff_vibrations_per_cm": [2979], "bonded_neighbours_Å": {"Cl142": "H143 1.28", "H143": "Cl142 1.28"}, "bader_charges_e": {"Cl142": -0.3, "H143": 0.3}, "homo_lumo_gap_eV": {"r²SCAN+rVV10": 7.79, "HSE06-D3(BJ)": 8.3}}, {"state": "the adsorbed complex", "is": "a minimum off the path, the lowest that was found before the step's heavy atoms react, which may lie at another site", "energy_eV": -0.49, "lengths_Å": {"Cl142–H143": 3.21, "H143–N99": 1.03, "Cl142–H132": 1.92}, "stiff_vibrations_per_cm": [1515, 2227, 2276, 3347], "bonded_neighbours_Å": {"N99": "H143 1.03, H132 1.10, Si85 1.83, Si72 1.83", "H132": "N99 1.10", "Cl142": "none", "H143": "N99 1.03"}, "bader_charges_e": {"N99": -1.83, "H132": 0.52, "Cl142": -0.76, "H143": 0.47, "sum over the atoms from the gas": -0.29}, "gap_eV": {"r²SCAN+rVV10": 4.54, "HSE06-D3(BJ)": 4.91}, "dipole_e_Å": -0.76, "other_bonds_since_the_reactants": "N99–H143 formed"}, {"state": "the path's start", "is": "a minimum", "energy_eV": -0.29, "lengths_Å": {"Si85–Cl142": 4.04, "H133–H143": 2.84, "Cl142–H143": 1.29, "Si85–H133": 1.48}}, {"state": "the saddle", "is": "a saddle", "energy_eV": 1.13, "lengths_Å": {"Si85–Cl142": 2.63, "H133–H143": 0.86, "Cl142–H143": 1.79, "Si85–H133": 1.74}, "angles_deg": {"H143–Cl142–Si85": 43, "H133–Si85–Cl142": 71, "Cl142–H143–H133": 165, "Si85–H133–H143": 80}, "imaginary_wavenumber_per_cm": 533, "stiff_vibrations_per_cm": [1451, 2848, 3534], "bonded_neighbours_Å": {"Si85": "N99 1.69, N94 1.70, N79 1.74, H133 1.74, H143 1.80, Cl142 2.63", "H133": "H143 0.86, Si85 1.74", "Cl142": "Si85 2.63", "H143": "H133 0.86, Si85 1.80"}, "bader_charges_e": {"Si85": 3.03, "H133": -0.31, "Cl142": -0.68, "H143": 0.17}, "gap_eV": {"r²SCAN+rVV10": 4.18, "HSE06-D3(BJ)": 4.93}, "dipole_e_Å": -0.59}, {"state": "the path's end", "is": "a minimum", "energy_eV": -1.04, "lengths_Å": {"Si85–Cl142": 2.09, "H133–H143": 0.75, "Cl142–H143": 3.64, "Si85–H133": 5.05}, "stiff_vibrations_per_cm": [3541, 4342], "bonded_neighbours_Å": {"Si85": "N99 1.70, N94 1.71, N79 1.72, Cl142 2.09", "H133": "H143 0.75", "Cl142": "Si85 2.09", "H143": "H133 0.75"}, "bader_charges_e": {"Si85": 3.05, "H133": -0.01, "Cl142": -0.78, "H143": 0.01}, "gap_eV": {"r²SCAN+rVV10": 4.56, "HSE06-D3(BJ)": 4.95}, "dipole_e_Å": -0.17}, {"state": "the surface after the step", "is": "a minimum", "lengths_Å": {"Si85–Cl142": 2.09}, "stiff_vibrations_per_cm": [3541], "bonded_neighbours_Å": {"Si85": "N99 1.70, N94 1.71, N79 1.72, Cl142 2.09", "Cl142": "Si85 2.09"}, "bader_charges_e": {"Si85": 3.05, "Cl142": -0.78}, "gap_eV": {"r²SCAN+rVV10": 4.56, "HSE06-D3(BJ)": 4.95}, "band_edges_from_the_vacuum_eV": {"r²SCAN+rVV10": {"highest_filled": -5.35, "lowest_empty": -0.79}, "HSE06-D3(BJ)": {"highest_filled": -5.94, "lowest_empty": -0.99}}, "dipole_e_Å": -0.19}, {"state": "the leaving gas", "is": "a molecule of H₂", "lengths_Å": {"H133–H143": 0.74}, "stiff_vibrations_per_cm": [4376], "bonded_neighbours_Å": {"H133": "H143 0.74", "H143": "H133 0.74"}, "bader_charges_e": {"H133": 0.03, "H143": -0.03}, "homo_lumo_gap_eV": {"r²SCAN+rVV10": 10.86, "HSE06-D3(BJ)": 11.46}}]}, "structures": {"about": "Positions in Å of the reacting groups and the atoms that hold them, with the vacuum along +z. The minima and saddles are r²SCAN+rVV10's. The slab is periodic in its plane, so two bonded atoms may be printed a cell apart.", "the path's start": "N79 1.99 1.39 11.53; Si85 1.57 2.20 13.00; N94 2.19 3.80 13.15; N99 -0.14 2.34 12.96; H133 2.04 1.40 14.16; Cl142 -0.06 -0.05 15.95; H143 -0.25 -0.20 14.68", "the saddle": "N79 1.97 1.40 11.55; Si85 1.53 2.24 13.01; N94 2.21 3.79 13.15; N99 -0.16 2.35 12.93; H133 2.83 1.33 13.71; Cl142 1.07 1.89 15.58; H143 2.31 1.38 14.38", "the path's end": "N79 1.98 1.39 11.57; Si85 1.53 2.24 13.00; N94 2.19 3.82 13.12; N99 -0.16 2.37 12.95; H133 5.17 0.01 15.69; Cl142 2.05 1.34 14.80; H143 4.90 -0.65 15.91"}, "run_times": ["search for the step's paths with the learned potential PET-MAD and D3(BJ) (143 atoms): 4,079 s on 16 vCPUs (AMD EPYC).", "starts for a second search with the learned potential PET-MAD and D3(BJ) (143 atoms): 753 s on 8 vCPUs (AMD EPYC).", "searches for saddles and their ends with a learned potential, and not DFT (143 atoms): 27 s on one shared H100.", "single points on a second search's paths with the learned potential PET-MAD and D3(BJ) (143 atoms): 61 s on 4 vCPUs (Intel Xeon).", "search for the lowest product with the learned potential PET-MAD and D3(BJ) (143 atoms): 186 s on 16 vCPUs (Intel Xeon).", "first guesses at the step's saddles with the learned potential PET-MAD and D3(BJ) (143 atoms): 322 s on 16 vCPUs (Intel Xeon).", "relaxations with a learned potential, and not DFT (141 atoms): 19 s on one shared H100.", "checks of the proposed structures with the learned potential PET-MAD and D3(BJ) (143 atoms): 35 s on 8 vCPUs (Intel Xeon).", "search for adsorbed complexes with the learned potential PET-MAD and D3(BJ) (143 atoms): 527 s on 16 vCPUs (Intel Xeon).", "single points of a molecule or a capped cluster in HSE06-D3(BJ), ωB97M-V, r²SCAN+rVV10, in a triple-zeta basis, in PySCF, 7 runs (2 to 16 atoms): 6 to 110 s each on 8 vCPUs (AMD EPYC, Intel Xeon).", "CCSD(T) of a molecule or a capped cluster in a triple-zeta basis, with MP2 in a quadruple-zeta one, in PySCF, 7 runs (2 to 16 atoms): 5 to 234 s each on 8 vCPUs (AMD EPYC, Intel Xeon)."]}